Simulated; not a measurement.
{"formula": "LiZnBO3", "space_group": "P-1", "property": "band gap under pressure", "method": {"name": "r²SCAN, from cells of slightly less and more volume with the shape and atoms relaxed, at 0 K", "program": "dft", "known_error": "In our tests of r²SCAN on nine mostly stiff crystals without moments, the gap's dE/d ln V was on average 1.0 eV from the measured one and its dE/dP 7 meV per GPa, though a soft crystal's error per GPa can be many times that."}, "notes": ["The remaining notes are on the crystal's structure and ground state.", "The gap in r²SCAN is typically 20 to 30% too narrow, by our tests."], "structure": {"cell": {"a": 5.06, "b": 6.006, "c": 7.989, "alpha": 103.46, "beta": 89.96, "gamma": 90.47}, "sites": [["Li", "2i", 0.1733, 0.2723, 0.1029], ["Li", "2i", 0.1774, 0.9693, 0.7738], ["Zn", "2i", 0.322, 0.1551, 0.4204], ["Zn", "2i", 0.3426, 0.4618, 0.7829], ["B", "2i", 0.1737, 0.6641, 0.4133], ["B", "2i", 0.3341, 0.8368, 0.0759], ["O", "2i", 0.0983, 0.3253, 0.5988], ["O", "2i", 0.2007, 0.9965, 0.1973], ["O", "2i", 0.2004, 0.7343, 0.9273], ["O", "2i", 0.3, 0.8345, 0.5346], ["O", "2i", 0.3064, 0.4901, 0.3045], ["O", "2i", 0.4034, 0.2128, 0.9025]], "relaxed_in": "r²SCAN", "starting_structure": "a calculated one from the Materials Cloud three-dimensional crystals database, as copied in the data set Massive Atomic Diversity"}, "values": {"gap_slope_with_pressure_meV_per_GPa": 50.5, "gap_slope_with_log_volume_eV": -3.39, "least_direct_gap_slope_with_log_volume_eV": -3.3, "hydrostatic_bulk_modulus_GPa": 67.1}, "ground_state": {"method": "r²SCAN", "program": "dft", "energy_above_hull_meV_per_atom": 0, "band_gap_eV": 4.22, "magnetic_order": "none"}, "notes_on_the_results": {"notes": ["With 2% less and more volume (steps of 0.02 in ln V), and the shape and atoms relaxed, the pressure changes by +1.57 and −1.11 GPa, which is a bulk modulus of 67.1 GPa. Each 1% of volume changes a by 0.01%, b by 0.77% and c by 0.41%, and the angles too.", "The r²SCAN gap changes by +69 meV when squeezed and by −67 meV when stretched, so dE/d ln V is −3.39 eV and dE/dP is 50.5 meV per GPa.", "The least direct gap changes by +69 meV when squeezed and by −63 meV when stretched, so its dE/d ln V is −3.30 eV and its dE/dP is 49.1 meV per GPa."]}, "run_times": {"this_property": ["r²SCAN relaxation in a fixed cell, 11 runs (24 atoms, 160 k-points): from 17 s (2 steps) to 39 s (5 steps) on 16 vCPUs (AMD EPYC), summing to 5.9 min.", "r²SCAN single point with band energies, 3 runs (24 atoms, 48 k-points): from 11 s (bands at 94 k-points) to 14 s (bands at 82 k-points) on 16 vCPUs (AMD EPYC), summing to 38 s.", "Together these used 1.7 vCPU-hours."]}}